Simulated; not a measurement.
{"material": "amorphous Al₀.₈Si₀.₂N₁.₀₇ on monolayer WSe₂", "family": "amorphous insulators on monolayer channels", "design": {"channel": "WSe2", "host": "Al", "guest": "Si", "share": 0.2, "nitrogen": 1}, "what": "one cell of amorphous Al₀.₈Si₀.₂N₁.₀₇", "formula": "Al48N64Si12", "method": "Quenched from the melt with the learned potential PET-MAD, which also gave the vibrations, and relaxed with its cell in r²SCAN (our DFT code). The gap with vibrations is from one snapshot, so its difference from the gap at rest is noisy. A gap is at Γ. It passes over one filled level for every 20 anions, and up to as many empty ones that are spread over fewer than ten atoms. Our DFT code is version 0.2.0, and VASP is version 6.6.1, in our patched build r10. PET-MAD gives forces in two ways, as the gradient of its energy and by a quicker direct prediction, which needn't agree with it. This cell was quenched with the gradient, and the glasses in the method's own check against measurements with the direct forces. The optical permittivity is from r²SCAN in VASP.", "check_against_measurements": {"summary": "This method failed its check, against 20 barriers for holes by photoemission on MoS₂ and WS₂ of one or more layers. A change of insulator was 1.31 eV off (root mean square), where 0.5 was allowed and predicting no change gives 1.28. The values were 1.0 eV off, and the worst, one each of TiO₂ and ZnO, 2.5 eV. Three changes of channel on silica were 0.95 eV off, against 0.57. Six conduction edges by internal photoemission were from 0.4 eV too low to 1.4 eV too high. These figures are from before hydrogen was tethered to the anions in the melt. The channel's gap, which the barrier for electrons subtracts, is unchecked, as are the density, the permittivity and the bonds.", "properties": {}}, "caveats": ["By our own rule, a cell is partly crystallised if its cations' strongest Bragg peak is over half a perfect crystal's. Glassy ones have 0.15 to 0.4 of it, and some lie between.", "The hybrid's gaps of these glasses can miss those of real films by about 2 eV either way. Silica's is 9.9 eV against a measured 8.9 (Afanas'ev and Stesmans, 2000)."], "quench_ps": 14.1, "partly_crystallised": false, "density_g_cm3": 3.17, "optical_permittivity_zz": 4.328, "gap_ev": {"r2scan": 3.487, "hse06": 4.265, "dielectric_dependent_pbe0": 4.848, "dielectric_dependent_pbe0_with_vibrations": 4.7}, "cations": {"Al": {"anions_around": 4.146, "median_bond_angstrom": 1.909}, "Si": {"anions_around": 4.0, "median_bond_angstrom": 1.749}}, "largest_force_left_ev_angstrom": 0.039, "structure_from_learned_potential": {"lattice_angstrom": [[11.002, 0.0, 0.0], [0.0, 11.002, 0.0], [0.0, 0.0, 11.002]], "sites_fractional": [["N", 0.0766, 0.8147, 0.1306], ["Al", 0.0497, 0.6726, 0.2139], ["N", 0.4442, 0.506, 0.1537], ["Al", 0.5615, 0.5732, 0.7331], ["Al", 0.2889, 0.0322, 0.9878], ["Al", 0.7939, 0.4673, 0.6417], ["Al", 0.8169, 0.1083, 0.4854], ["N", 0.8294, 0.4345, 0.9967], ["N", 0.2212, 0.2956, 0.2294], ["N", 0.1143, 0.8705, 0.6352], ["Al", 0.5204, 0.7939, 0.1522], ["Al", 0.6461, 0.2443, 0.6617], ["Al", 0.7496, 0.3594, 0.4029], ["Al", 0.7449, 0.986, 0.7172], ["N", 0.8605, 0.5821, 0.753], ["N", 0.9872, 0.3378, 0.6598], ["Al", 0.566, 0.988, 0.4729], ["Si", 0.2364, 0.895, 0.7321], ["Al", 0.5476, 0.5894, 0.0321], ["N", 0.3032, 0.0194, 0.1696], ["N", 0.025, 0.0888, 0.7329], ["Al", 0.2095, 0.5119, 0.9468], ["Al", 0.3781, 0.1555, 0.6624], ["Si", 0.9515, 0.3398, 0.9975], ["Al", 0.5832, 0.5391, 0.2568], ["Al", 0.8931, 0.713, 0.6403], ["Al", 0.5112, 0.4563, 0.5139], ["Al", 0.4155, 0.7202, 0.4065], ["N", 0.6474, 0.7314, 0.7692], ["N", 0.8889, 0.6118, 0.2186], ["Si", 0.1119, 0.412, 0.2301], ["N", 0.0298, 0.0704, 0.2282], ["Al", 0.2042, 0.2768, 0.8965], ["N", 0.4783, 0.8922, 0.8156], ["N", 0.649, 0.5296, 0.6041], ["N", 0.843, 0.8799, 0.2228], ["N", 0.2693, 0.6646, 0.989], ["Al", 0.3678, 0.7781, 0.8943], ["N", 0.3128, 0.9998, 0.6492], ["N", 0.4337, 0.1121, 0.9753], ["N", 0.633, 0.534, 0.8909], ["N", 0.6204, 0.943, 0.6196], ["Al", 0.6241, 0.8364, 0.9151], ["Al", 0.4669, 0.0793, 0.1398], ["Al", 0.3076, 0.4176, 0.7475], ["Al", 0.2305, 0.3128, 0.4091], ["N", 0.4308, 0.9001, 0.4061], ["Al", 0.7912, 0.7283, 0.1397], ["N", 0.8783, 0.8744, 0.7184], ["N", 0.0468, 0.7306, 0.8582], ["N", 0.9757, 0.3455, 0.1654], ["N", 0.6379, 0.6672, 0.1672], ["N", 0.3642, 0.7603, 0.2368], ["N", 0.1579, 0.5449, 0.1689], ["Si", 0.5487, 0.8313, 0.6909], ["Al", 0.1747, 0.143, 0.1626], ["N", 0.5013, 0.2232, 0.2266], ["Al", 0.1435, 0.8057, 0.4808], ["Al", 0.1093, 0.2112, 0.6462], ["Al", 0.8288, 0.8823, 0.4046], ["N", 0.3348, 0.3821, 0.9169], ["N", 0.7976, 0.7345, 0.4855], ["N", 0.1091, 0.441, 0.401], ["N", 0.0753, 0.3928, 0.9222], ["Si", 0.1338, 0.6737, 0.7426], ["N", 0.7684, 0.1441, 0.1482], ["Al", 0.0204, 0.4707, 0.7648], ["N", 0.1815, 0.5276, 0.7736], ["N", 0.2504, 0.2572, 0.7217], ["N", 0.1639, 0.1455, 0.991], ["N", 0.2812, 0.7427, 0.7388], ["N", 0.1271, 0.1988, 0.4784], ["N", 0.5703, 0.9503, 0.16], ["Al", 0.8799, 0.2304, 0.7467], ["N", 0.3877, 0.3699, 0.4055], ["N", 0.746, 0.3456, 0.7603], ["N", 0.6133, 0.3031, 0.9875], ["Al", 0.6386, 0.6665, 0.5142], ["Al", 0.8363, 0.4656, 0.1613], ["Si", 0.75, 0.6419, 0.8516], ["N", 0.2095, 0.9445, 0.399], ["Al", 0.4674, 0.2695, 0.9155], ["N", 0.5329, 0.5947, 0.4017], ["N", 0.0502, 0.6302, 0.6098], ["N", 0.6998, 0.4071, 0.2457], ["N", 0.491, 0.7351, 0.5851], ["Si", 0.9763, 0.932, 0.1457], ["Al", 0.6464, 0.2727, 0.1485], ["Al", 0.1465, 0.781, 0.9815], ["N", 0.9464, 0.9852, 0.4904], ["Al", 0.3886, 0.3598, 0.2271], ["Al", 0.5303, 0.05, 0.8492], ["Al", 0.0744, 0.0583, 0.3994], ["Al", 0.3114, 0.622, 0.1466], ["N", 0.2626, 0.6677, 0.4811], ["N", 0.7109, 0.0107, 0.3932], ["N", 0.6925, 0.0025, 0.8829], ["Al", 0.9154, 0.8314, 0.8863], ["Al", 0.0292, 0.0857, 0.9067], ["Si", 0.3197, 0.9069, 0.2798], ["N", 0.4313, 0.1172, 0.4943], ["Al", 0.4946, 0.2386, 0.4013], ["N", 0.5114, 0.1958, 0.7551], ["N", 0.9072, 0.207, 0.9216], ["Si", 0.7075, 0.3929, 0.907], ["Si", 0.1235, 0.5889, 0.4693], ["N", 0.9376, 0.9703, 0.993], ["Al", 0.712, 0.0007, 0.2249], ["Al", 0.7985, 0.088, 0.9868], ["N", 0.4205, 0.4999, 0.6631], ["N", 0.8575, 0.471, 0.4758], ["Si", 0.335, 0.9924, 0.496], ["Al", 0.8843, 0.6187, 0.3926], ["N", 0.6175, 0.3055, 0.498], ["N", 0.2341, 0.9084, 0.8943], ["Al", 0.9802, 0.3473, 0.4834], ["Al", 0.9072, 0.1977, 0.2346], ["Al", 0.3529, 0.6489, 0.623], ["N", 0.4998, 0.7444, 0.9936], ["N", 0.0448, 0.6968, 0.3841], ["N", 0.8731, 0.2379, 0.395], ["Si", 0.9906, 0.9609, 0.6465], ["N", 0.7798, 0.1354, 0.6463], ["N", 0.7877, 0.7466, 0.964]]}, "structure_after_r2scan": {"lattice_angstrom": [[11.113, 0.055, -0.004], [0.055, 11.009, -0.166], [-0.004, -0.166, 10.829]], "sites_fractional": [["N", 0.0761, 0.8148, 0.1338], ["Al", 0.0493, 0.671, 0.2109], ["N", 0.4459, 0.5048, 0.1527], ["Al", 0.5608, 0.5747, 0.7356], ["Al", 0.291, 0.0354, 0.985], ["Al", 0.7916, 0.4688, 0.6421], ["Al", 0.8167, 0.1074, 0.4842], ["N", 0.8295, 0.4337, 0.9976], ["N", 0.2233, 0.2956, 0.2275], ["N", 0.1153, 0.8718, 0.6322], ["Al", 0.5209, 0.7922, 0.1523], ["Al", 0.6463, 0.243, 0.6624], ["Al", 0.7486, 0.3583, 0.4043], ["Al", 0.7447, 0.9846, 0.717], ["N", 0.8609, 0.5836, 0.7533], ["N", 0.9872, 0.3358, 0.6588], ["Al", 0.5648, 0.9894, 0.4748], ["Si", 0.2359, 0.8945, 0.7314], ["Al", 0.5478, 0.5868, 0.0316], ["N", 0.3056, 0.0189, 0.1689], ["N", 0.0259, 0.0907, 0.7308], ["Al", 0.2028, 0.5129, 0.954], ["Al", 0.3776, 0.1569, 0.6646], ["Si", 0.9513, 0.3394, 0.9971], ["Al", 0.5846, 0.5385, 0.2558], ["Al", 0.8962, 0.7118, 0.6403], ["Al", 0.5123, 0.4564, 0.5146], ["Al", 0.4167, 0.7209, 0.4072], ["N", 0.6454, 0.7316, 0.7694], ["N", 0.8899, 0.612, 0.217], ["Si", 0.1135, 0.411, 0.2287], ["N", 0.0303, 0.0704, 0.2269], ["Al", 0.2043, 0.2777, 0.8975], ["N", 0.4766, 0.8935, 0.8218], ["N", 0.6476, 0.5301, 0.6036], ["N", 0.8429, 0.8806, 0.2211], ["N", 0.2677, 0.6666, 0.9895], ["Al", 0.3667, 0.7769, 0.8958], ["N", 0.3131, 0.9997, 0.6514], ["N", 0.4327, 0.1165, 0.9753], ["N", 0.6363, 0.5351, 0.8902], ["N", 0.617, 0.9428, 0.6226], ["Al", 0.6212, 0.839, 0.92], ["Al", 0.4675, 0.0787, 0.1388], ["Al", 0.3078, 0.4196, 0.7514], ["Al", 0.2311, 0.3129, 0.4085], ["N", 0.4315, 0.9005, 0.4059], ["Al", 0.7907, 0.7271, 0.1395], ["N", 0.8803, 0.8756, 0.7173], ["N", 0.0469, 0.7334, 0.8587], ["N", 0.9762, 0.3449, 0.1669], ["N", 0.6391, 0.6666, 0.1682], ["N", 0.3662, 0.7591, 0.2357], ["N", 0.1588, 0.5412, 0.1617], ["Si", 0.5464, 0.8324, 0.6935], ["Al", 0.1752, 0.1417, 0.1631], ["N", 0.5028, 0.2236, 0.2265], ["Al", 0.1462, 0.8065, 0.4763], ["Al", 0.1101, 0.2119, 0.6454], ["Al", 0.8276, 0.8805, 0.4034], ["N", 0.3319, 0.3837, 0.922], ["N", 0.7966, 0.7335, 0.4851], ["N", 0.1092, 0.4415, 0.3998], ["N", 0.0731, 0.3919, 0.9224], ["Si", 0.1355, 0.6714, 0.7448], ["N", 0.768, 0.1435, 0.1489], ["Al", 0.0198, 0.4702, 0.7652], ["N", 0.1788, 0.526, 0.7766], ["N", 0.2501, 0.2587, 0.7218], ["N", 0.1641, 0.1466, 0.99], ["N", 0.2794, 0.7416, 0.7381], ["N", 0.1269, 0.2005, 0.4746], ["N", 0.5719, 0.9485, 0.1534], ["Al", 0.8813, 0.2295, 0.7449], ["N", 0.3867, 0.3704, 0.4077], ["N", 0.748, 0.3462, 0.7579], ["N", 0.6133, 0.3072, 0.9871], ["Al", 0.6381, 0.6663, 0.5155], ["Al", 0.836, 0.4641, 0.1641], ["Si", 0.7489, 0.6441, 0.851], ["N", 0.2109, 0.9442, 0.3971], ["Al", 0.4664, 0.2733, 0.9184], ["N", 0.5312, 0.5934, 0.4022], ["N", 0.0515, 0.6281, 0.6112], ["N", 0.7009, 0.4073, 0.2468], ["N", 0.488, 0.7367, 0.5846], ["Si", 0.9755, 0.9319, 0.1457], ["Al", 0.6464, 0.2722, 0.1482], ["Al", 0.1475, 0.7838, 0.9828], ["N", 0.9465, 0.9843, 0.4875], ["Al", 0.39, 0.3607, 0.2271], ["Al", 0.5312, 0.0517, 0.8484], ["Al", 0.0743, 0.057, 0.3984], ["Al", 0.3137, 0.6206, 0.1452], ["N", 0.2627, 0.6668, 0.4779], ["N", 0.7085, 0.0093, 0.3939], ["N", 0.6917, 0.0024, 0.8838], ["Al", 0.9149, 0.8316, 0.8863], ["Al", 0.03, 0.086, 0.9061], ["Si", 0.3209, 0.9063, 0.2778], ["N", 0.4287, 0.1186, 0.4948], ["Al", 0.4931, 0.2382, 0.4026], ["N", 0.5119, 0.1972, 0.7559], ["N", 0.9065, 0.2055, 0.9219], ["Si", 0.7083, 0.3934, 0.9067], ["Si", 0.1243, 0.5897, 0.4694], ["N", 0.9392, 0.9715, 0.9924], ["Al", 0.7115, 0.0006, 0.2229], ["Al", 0.8001, 0.0873, 0.9856], ["N", 0.4205, 0.5013, 0.6672], ["N", 0.8582, 0.4707, 0.4757], ["Si", 0.3349, 0.9937, 0.4963], ["Al", 0.8855, 0.6168, 0.3926], ["N", 0.6172, 0.3038, 0.4984], ["N", 0.2334, 0.9085, 0.8958], ["Al", 0.9808, 0.3465, 0.4822], ["Al", 0.9074, 0.1973, 0.2335], ["Al", 0.3539, 0.6479, 0.6211], ["N", 0.4986, 0.7393, 0.9914], ["N", 0.0456, 0.6953, 0.3838], ["N", 0.8719, 0.2362, 0.3963], ["Si", 0.9911, 0.9607, 0.6445], ["N", 0.7793, 0.1322, 0.6472], ["N", 0.7873, 0.75, 0.965]]}, "run_times": ["r²SCAN and HSE06 on the channel in our DFT code, 2 runs (3 to 12 atoms): 24 to 45 s each on 16 vCPUs (AMD EPYC, Intel Xeon).", "melt and quench of the film with PET-MAD, 16 runs (176 atoms): 1,138 to 3,242 s each on 4 vCPUs (AMD EPYC, Intel Xeon).", "relaxation of the sheet on the film with PET-MAD and D3, 16 runs (212 atoms): 374 to 795 s each on 4 vCPUs (AMD EPYC, Intel Xeon).", "r²SCAN+rVV10 relaxation of the stack in our DFT code, 16 runs (212 atoms): 62 to 147 s each on 16 vCPUs (AMD EPYC, Intel Xeon).", "melt, quench and vibrations of the glass with PET-MAD, on its energy's gradient, 6 runs (124 atoms): 4,889 to 4,981 s each on 4 vCPUs (AMD EPYC).", "r²SCAN relaxation of the glass in our DFT code, 6 runs (124 atoms): 65 to 407 s each on 16 vCPUs (AMD EPYC).", "levels of the glass in our DFT code, once with HSE06 and twice with dielectric-dependent PBE0, 6 runs (124 atoms): 93 to 355 s each on 16 vCPUs (AMD EPYC).", "r²SCAN bands of the glass on 2×2×2 k-points in our DFT code (124 atoms): 27 s on 16 vCPUs (AMD EPYC)."]}